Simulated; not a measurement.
{"formula": "SrLaRh4", "space_group": "F-43m", "property": "surface energy and work function", "of": {"face": "(1 1 0)", "terminations": ["2 Rh, with SrLaRh2 at 1.36 Å beneath it as cut", "SrLaRh2, with 2 Rh at 1.36 Å beneath it as cut"]}, "method": {"name": "r²SCAN on a slab", "program": "dft", "known_error": "In our r²SCAN tests, work functions were 0.2 eV too low on average and up to 0.7 (37 faces of 16 crystals), and five elements' mean surface energies within 21% of measurement; compounds' are untested."}, "notes": ["The surface stress is rough: in our test on one face of a metal, it went from 0.8 to 1.9 N/m with the mesh and the thickness.", "The cut breaks 16.8 La–Rh (3.18 Å), 16.8 Sr–Rh (3.18 Å), 14.4 Rh–Rh (2.71 Å) and 4.8 Sr–La (3.32 Å) bonds per nm², for the two new faces together.", "The slab's two sides differ, so its energy and stress are their means, and any pair of numbers is in the order of the terminations.", "The slab is bare and stoichiometric. A learned potential (PET-OMat) chose its cut and starting positions, from which r²SCAN relaxed it, with its middle held. A reconstruction may have been missed, and no other thickness was tried."], "structure": {"cell": {"a": 7.673}, "sites": [["Sr", "4a", 0, 0, 0], ["La", "4c", 0.25, 0.25, 0.25], ["Rh", "16e", 0.625, 0.625, 0.625]], "relaxed_in": "r²SCAN", "starting_structure": "a calculated one from the Alexandria database", "slab": {"atoms": 30, "thickness_A": 13.6, "surface_cell": {"a": 5.43, "b": 7.67, "gamma": 90.0}}}, "values": {"mean_surface_energy_J_per_m2": 1.59, "work_function_eV": [3.59, 2.74], "mean_tensile_surface_stress_averaged_over_directions_N_per_m": 1.3, "outer_atoms_move_out_from_slab_middle_A": [{"Rh": -0.17}, {"Sr": 0.15, "La": 0.17, "Rh": -0.18}]}, "ground_state": {"method": "r²SCAN", "program": "dft", "energy_above_hull_meV_per_atom": 0, "magnetic_order": "none"}, "notes_on_the_results": {"notes": ["Another cut of this face gives 1.5 J/m²."]}, "run_times": {"this_property": ["The learned potential PET-OMat, first guess at the structure, which DFT may not use (6 atoms): 10 s on 4 vCPUs (AMD EPYC).", "The learned potential PET-OMat, screening and relaxations of candidate slabs, 3 runs (at most 112 atoms): from 66 s (1 face) to 2.6 min (7 faces) on 16 vCPUs (AMD EPYC), summing to 5.0 min.", "r²SCAN relaxation in a fixed cell, 7 runs (cell with vacuum): from 25 s (24 atoms, 49 k-points, 5 steps) to 3.3 min (48 atoms, 28 k-points, 11 steps) on 16 vCPUs, summing to 8.6 min.", "r²SCAN single point, 9 runs: from 20 s (24 atoms, 100 k-points, cell with vacuum) to 2.1 min (48 atoms, 60 k-points, cell with vacuum) on 16 vCPUs, summing to 10 min.", "r²SCAN single point, 3 runs (6 atoms): from 62 s (1,700 k-points) to 1.8 min (1,920 k-points) on 4 vCPUs, summing to 4.3 min.", "Together these used 6.6 vCPU-hours.", "These runs were for 7 cuts of its faces together."]}}